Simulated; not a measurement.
{"formula": "NH4AuI3", "space_group": "P-1", "property": "electric field gradients and quadrupole couplings", "method": {"name": "r²SCAN+rVV10", "program": "dft", "known_error": "These runs use's own PAW data, which differ from the ground state's."}, "notes": ["The gradients are for atoms at rest. Vzz is the tensor's principal value of largest size. A coupling is the size of eQVzz/h, for the isotope's tabulated quadrupole moment Q (Stone, IAEA, INDC(NDS)-0833, 2021). A site's number counts its element's sites in the structure's order.", "Spin–orbit coupling is left out, which can move the gradients at and beside Au and I. In our tests it moved some heavy elements' by next to nothing, and Bi's in Bi₂Se₃ by over half.", "Our tests had no ²H, and no ¹⁴N in a molecule. Where water or a CH₃, NH₃ or NH₄ group turns, a measured coupling is an average, and can be far smaller."], "caution": "The crystal's structure or ground state is in some doubt; see the notes after the results.", "structure": {"cell": {"a": 4.718, "b": 7.266, "c": 11.226, "alpha": 89.81, "beta": 89.9, "gamma": 87.06}, "sites": [["N", "2i", 0.1655, 0.5491, 0.2492], ["H", "2i", 0.0479, 0.5877, 0.1748], ["H", "2i", 0.0514, 0.5881, 0.3244], ["H", "2i", 0.2017, 0.4082, 0.2495], ["H", "2i", 0.3521, 0.6148, 0.2479], ["Au", "1a", 0, 0, 0], ["Au", "1b", 0, 0, 0.5], ["I", "2i", 0.0111, 0.058, 0.2517], ["I", "2i", 0.3295, 0.2822, 0.5246], ["I", "2i", 0.3297, 0.2812, 0.9756]], "relaxed_in": "r²SCAN+rVV10", "starting_structure": "a calculated one from the Alexandria database"}, "values": {"sites": {"N": {"Vzz_1e21_V_per_m2": 0.44, "asymmetry": 0.49, "isotope": "14N", "quadrupole_coupling_size_MHz": 0.218, "highest_NQR_line_MHz": 0.19}, "H1": {"Vzz_1e21_V_per_m2": 2.72, "asymmetry": 0.01, "isotope": "2H", "quadrupole_coupling_size_MHz": 0.188, "highest_NQR_line_MHz": 0.142}, "H2": {"Vzz_1e21_V_per_m2": 2.74, "asymmetry": 0.01, "isotope": "2H", "quadrupole_coupling_size_MHz": 0.19, "highest_NQR_line_MHz": 0.143}, "H3": {"Vzz_1e21_V_per_m2": 2.85, "asymmetry": 0.01, "isotope": "2H", "quadrupole_coupling_size_MHz": 0.197, "highest_NQR_line_MHz": 0.148}, "H4": {"Vzz_1e21_V_per_m2": 3.08, "asymmetry": 0.01, "isotope": "2H", "quadrupole_coupling_size_MHz": 0.213, "highest_NQR_line_MHz": 0.16}, "Au1": {"Vzz_1e21_V_per_m2": -19.7, "asymmetry": 0.17, "Vzz_axis": "towards a neighbouring I", "isotope": "197Au", "quadrupole_coupling_size_MHz": 260, "highest_NQR_line_MHz": 131}, "Au2": {"Vzz_1e21_V_per_m2": -16.3, "asymmetry": 0.12, "Vzz_axis": "towards a neighbouring I", "isotope": "197Au", "quadrupole_coupling_size_MHz": 216, "highest_NQR_line_MHz": 108}, "I1": {"Vzz_1e21_V_per_m2": 90.2, "asymmetry": 0.17, "isotope": "127I", "quadrupole_coupling_size_MHz": 1500, "highest_NQR_line_MHz": 448}, "I2": {"Vzz_1e21_V_per_m2": 64.5, "asymmetry": 0.12, "isotope": "127I", "quadrupole_coupling_size_MHz": 1074, "highest_NQR_line_MHz": 321}, "I3": {"Vzz_1e21_V_per_m2": 61.8, "asymmetry": 0.13, "isotope": "127I", "quadrupole_coupling_size_MHz": 1028, "highest_NQR_line_MHz": 307}}}, "ground_state": {"method": "r²SCAN+rVV10", "program": "dft", "energy_above_hull_meV_per_atom": 8, "magnetic_order": "none"}, "notes_on_the_results": {"notes": ["By Löwdin's projections in the DFT code, Au1's d orbitals hold 9.65 electrons, and dxy + dx²−y² − (dxz + dyz)/2 − dz² is +0.17, with z along the axis of Vzz; Au2's d orbitals hold 9.63 electrons, and dxy + dx²−y² − (dxz + dyz)/2 − dz² is +0.17, with z along the axis of Vzz. These counts move charge from anions to cations, so they compare only between sites with like neighbours, and to about 0.03 electron. A positive imbalance makes Vzz more positive, but uneven p orbitals, which aren't counted, often outweigh it.", "The gradient at Au1 and Au2 is less sure than the known error says. Those of linear gold(I) were 11 to 38% too small, and those of square-planar gold(III) up to 1.9 mm/s off, most of all where the measured one is near zero.", "At N, H1, H2, H3, H4, I1, I2 and I3, a coarser mesh of k-points may change the gradient by up to a quarter, or by 0.04 × 10²¹ V/m² where it is small.", "The remaining notes are on the crystal's structure and ground state.", "The crystal's structure is within 0.1 Å of space group P2_1/m.", "The crystal's relaxation began in space group P1 with 18 atoms in the primitive cell, and ended within 0.03 Å of the higher symmetry of space group P-1.", "The ground state's bands, in r²SCAN+rVV10, touch or overlap only slightly, and that functional can close a real gap."]}, "run_times": {"this_property": ["r²SCAN+rVV10 single point with electric field gradients (18 atoms, 480 k-points): 62 s on 16 vCPUs (Intel Xeon).", "r²SCAN+rVV10 single point with electric field gradients on a coarser k-mesh as a check (18 atoms, 240 k-points): 2.4 min on 4 vCPUs (Intel Xeon).", "r²SCAN+rVV10 single point (18 atoms, 240 k-points): 22 s on 16 vCPUs (AMD EPYC).", "Together these used 32 vCPU-minutes."]}}